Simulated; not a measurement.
{"step": "SiH3F* → SiH3* + F*", "face": "tetragonal MoSi₂(110)", "about": "Part of a network of reactions for the thermal atomic layer deposition of MoSi2 on itself. The slab was cut from the crystal at rev-vdW-DF2's lattice (a = 3.215, c = 7.867 Å), and is 6.8 Å thick, with its lowest 50% of atoms held and Mo and Si outermost. In rev-vdW-DF2 its surface energy is 8% above that of the lowest face that was tried, (112), at chemical potentials midway between those of the film's equilibria with its two neighbouring solids. In rev-vdW-DF2's tests of this slab with Cl, CO and an adatom, a finer k-mesh than the energies' moved an energy of adsorption by up to 0.005 eV (0.2%), a wider cell (where the site was the same) by 0.007 eV (0.3%), and more held layers by 0.04 eV (2.1%), where the percentages are of those energies' mean size. The film is taken to be this form of the crystal, though it may grow in another, or be amorphous.", "method": "Plane-wave PAW DFT in our DFT code. rev-vdW-DF2 made the structures and vibrations, from starts that learned potentials proposed, and r²SCAN+rVV10, optB88-vdW and RPBE are single points on those structures. optB88-vdW is close kin to rev-vdW-DF2, so their agreement shows little, and RPBE has no dispersion, so it binds large fragments too weakly. A star marks what is adsorbed. Each fragment is alone in its cell on a clean face, where a film that grows is crowded and rough. Energies are electronic, with no zero-point energy unless they say so. The slab is Mo28Si56, with its lowest 42 atoms held, in a cell of 1.25 nm² by 22.5 Å, with a dipole correction. Its k-mesh is 2×2 shifted for structures and 3×3 for energies, which are extrapolated from a Gaussian smearing of 0.2 eV. Each energy had a search for lower electronic states. rev-vdW-DF2's also tested for a magnet, and the other methods have spin only where it found one. Wavenumbers are with the slab held still, so by the reduced mass the stretch of a bond to one of its atoms is too low, by up to about half where that atom is much the lighter. Reactants and products are each at their lowest found, and apart, from runs that aren't among those timed here. For a metal complex that any cycle doses, a whole silane, H2, O2, O3 and N2O, that is only among the forms in which it lands from the gas. Free molecules and solids were relaxed in rev-vdW-DF2 too, in cells and meshes of their own, and each method has one cutoff for them and the slab. Atoms count as bonded within 1.22 times the sum of their covalent radii plus 0.1 Å, and hollows of different stacking aren't told apart.", "search": "The learned potential PET-MAD began 18 scans and 40 guesses with the bonds half made, and refined the lowest, which it also tried at 24 other places. Another learned potential climbed from 32 copies of the lowest tops. DFT tried 1 of the lowest paths, and a lower one may exist. Moves between sites and conformers are taken to be faster than the step. One calculator jumped between all these structures, which is the likely cause of any warning on its trajectory's energy.", "known_errors": ["Against 15 barriers of small molecules on Ru, Rh, Ir and NiAl, derived from measurements (three are those of functionals that match molecular beams, one of them RPBE), the mean absolute error was 0.41 eV (46% of the mean size) in rev-vdW-DF2, 0.50 (55%) in r²SCAN+rVV10, 0.35 (39%) in optB88-vdW and 0.16 (18%) in RPBE. On average rev-vdW-DF2 put the 7 from the gas 0.56 eV (77%) too low, the 5 splittings on the surface 0.29 eV (31%) too low and the 3 recombinations 0.28 eV (22%) too high. In rev-vdW-DF2, 29 differences between them of over 0.2 eV (0.87 on average) were 58% off, and 86% had the right sign. So rev-vdW-DF2 missed our pass mark (0.2 eV and 25%, with differences under 50% off and 85% right in sign). RPBE met it. Trends between faces are barely tested. No measured case had a halogen, a precursor or a large ligand, or was on Mo or a silicide.", "A random 162 steps were searched again on PET-MAD alone, about three times as hard and from another seed. In rev-vdW-DF2 its top was over 0.1 eV lower (about 14% of a typical barrier) in 24, and that much higher in 11. Only 10 of the lower ones were converged saddles that lead to the products, and those were at most 0.5 eV lower.", "As a test of the program alone, VASP made r²SCAN+rVV10 single points on the same structures for 1099 steps of smaller fragments without spin. Its barriers differed from our DFT code's by a mean 0.004 eV (0.6% of their mean size), and by at most 0.03."], "outcome": "The top is a saddle that was converged on DFT's forces, with a negative curvature along its mode. DFT relaxations from its two sides gave the structures before and after it. Those could stop at 0.05 eV/Å, so either may be a shelf and no true minimum.", "top_above_the_reactants_eV": {"rev-vdW-DF2": 0.64, "r²SCAN+rVV10": 0.75, "optB88-vdW": 0.59, "RPBE": 0.7, "range": "0.16 eV, 24% of their mean size (0.16 eV without RPBE)"}, "top_above_the_free_molecule_eV": {"rev-vdW-DF2": -0.71, "r²SCAN+rVV10": -0.75, "optB88-vdW": -0.62, "RPBE": 0.02, "range": "0.77 eV, 147% of their mean size (0.13 eV without RPBE)", "signs": "too near zero to tell"}, "reaction_energy_eV": {"rev-vdW-DF2": 0.37, "r²SCAN+rVV10": 0.51, "optB88-vdW": 0.29, "RPBE": 0.34, "range": "0.22 eV, 58% of their mean size (0.22 eV without RPBE)", "signs": "agree"}, "rates": {"about": "By transition-state theory, at kT/h over the highest in free energy of the top and the two sides, with no tunnelling, diffusion or count of equivalent paths. Where two fragments meet, a constant is per site, and is to be multiplied by both coverages. The adsorbate's atoms vibrate harmonically on a rigid slab, with imaginary modes and those under 50 cm⁻¹ raised to that, which understates the entropy of what is loosely bound.", "°C": [200, 300, 400], "forward": {"rev-vdW-DF2_zero_point_change_to_the_top_eV": 0.02, "rev-vdW-DF2_prefactor_over_the_top_at_300_°C_per_s": "5.7e+12", "log10_rate_constant_per_s": {"rev-vdW-DF2": [5.7, 6.9, 7.8], "r²SCAN+rVV10": [4.6, 6.0, 7.1], "optB88-vdW": [6.2, 7.4, 8.2], "RPBE": [5.1, 6.5, 7.4], "range": [1.6, 1.4, 1.1], "range_without_RPBE": [1.6, 1.4, 1.1]}}, "backward": {"rev-vdW-DF2_zero_point_change_to_the_top_eV": -0.01, "rev-vdW-DF2_prefactor_over_the_top_at_300_°C_per_s": "4.4e+12", "log10_rate_constant_per_s": {"rev-vdW-DF2": [9.8, 10.3, 10.7], "r²SCAN+rVV10": [10.1, 10.6, 10.9], "optB88-vdW": [9.4, 10.0, 10.4], "RPBE": [8.9, 9.5, 10.0], "range": [1.2, 1.1, 0.9], "range_without_RPBE": [0.7, 0.6, 0.5]}}, "from_the_gas": {"about": "Of an ideal gas that is trapped at every collision, and then either leaves or takes this step, on 15 sites a nm².", "collisions_per_site_and_s_at_10_Pa": [11000.0, 10000.0, 9600.0], "log10_chance_per_collision": {"rev-vdW-DF2": [0.0, 0.0, 0.0], "r²SCAN+rVV10": [0.0, 0.0, 0.0], "optB88-vdW": [0.0, 0.0, 0.0], "RPBE": [-4.0, -3.8, -3.7], "range": [4.0, 3.8, 3.7], "range_without_RPBE": [0.0, 0.0, 0.0]}}}, "in_rev-vdW-DF2": {"apart": {"SiH3F*": "Si to 2 Mo and 2 Si; H to 1 Mo (×2)", "F*": "F to 1 Mo", "SiH3*": "Si to 1 Mo and 1 Si; H to 1 Mo"}, "along_the_path": {"before": {"eV_against_the_top_on_the_structures_mesh": -0.25, "parting_F1–Si2_Å": 1.77, "bonded": "F to 1 Mo; Si to 1 Mo and 2 Si; H to 1 Mo"}, "top": {"eV_against_the_top_on_the_structures_mesh": 0.0, "parting_F1–Si2_Å": 2.29, "bonded": "F to 1 Mo; Si to 1 Mo and 2 Si; H to 1 Mo"}, "after": {"eV_against_the_top_on_the_structures_mesh": -0.21, "parting_F1–Si2_Å": 3.34, "bonded": "F to 1 Mo; Si to 1 Mo and 1 Si; H to 1 Mo"}}, "at_the_top": {"bonds_to_the_slab_Å": {"F1–Mo(s)": [2.06], "Si2–Si(s)": [2.52, 2.53], "Si2–Mo(s)": [2.73], "H5–Mo(s)": [1.89]}, "own_bonds_Å": {"F1–Si2": 2.29, "Si2–H3": 1.5, "Si2–H4": 1.5, "Si2–H5": 1.67}, "bader_charge_e": -0.67, "bader_charges_e": {"F1": -0.73, "Si2": 1.84, "H3": -0.6, "H4": -0.6, "H5": -0.57}, "work_function_eV": {"clean": 4.45, "with_it": 4.71}, "d_band_centre_of_the_bonded_atoms_when_clean_eV": -0.11, "largest_move_of_a_slab_atom_Å": 0.18, "wavenumbers_cm-1": "152i 87 99 167 269 346 392 514 665 739 872 1279 1357 2099 2108", "structure_Å": "F1 0.00 0.00 2.06; Si2 0.44 2.25 1.95; H3 -0.80 2.34 2.78; H4 1.63 1.85 2.77; H5 0.77 3.88 1.82; Mo(s) -0.04 -0.30 0.02; Si(s) 1.75 1.63 -0.13; Si(s) -0.99 2.16 -0.12; Mo(s) 0.80 4.07 -0.06"}}, "doubts": ["Some of these results are doubtful; see the notes after them."], "notes_on_the_results": {"doubts": ["On PET-MAD the molecule broke as it landed in 9 of 40 tries, so it probably also has a faster way to split than this one."]}, "run_times": ["a search for a fragment's poses with the learned potential PET-MAD (89 atoms): 473 s on 16 vCPUs (Intel Xeon).", "a search for a step's saddles with the learned potential PET-MAD (89 atoms): 1,919 s on 16 vCPUs (AMD EPYC).", "rev-vdW-DF2 search for a saddle and its ends in our DFT code, with the learned potential PET-MAD choosing the steps (89 atoms): 397 s on 16 vCPUs (Intel Xeon).", "rev-vdW-DF2 relaxation of a slab in our DFT code (84 atoms): 23 s on 16 vCPUs (AMD EPYC).", "rev-vdW-DF2 single point on a slab in our DFT code, with a search for lower electronic states, 3 runs (84 to 89 atoms): 35 to 457 s each on 16 vCPUs (AMD EPYC, Intel Xeon).", "r²SCAN+rVV10 single point on a slab in our DFT code, with a search for lower electronic states, 2 runs (84 to 89 atoms): 95 to 251 s each on 16 vCPUs (AMD EPYC, Intel Xeon).", "optB88-vdW single point on a slab in our DFT code, with a search for lower electronic states, 2 runs (84 to 89 atoms): 63 to 85 s each on 16 vCPUs (Intel Xeon).", "RPBE single point on a slab in our DFT code, with a search for lower electronic states, 2 runs (84 to 89 atoms): 51 to 101 s each on 16 vCPUs (Intel Xeon).", "searches for saddles and their ends with a learned potential, and not DFT (89 atoms): 19 s on one shared H100.", "rev-vdW-DF2 force constants of an adsorbate by finite differences in our DFT code (89 atoms): 398 s on 16 vCPUs (AMD EPYC)."]}